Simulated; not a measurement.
{"formula": "Cu2ZnSiSe3S", "space_group": "Cm", "property": "Raman spectrum", "method": {"name": "harmonic modes at Γ, from force constants, Born charges and Raman tensors by perturbation theory in r²SCAN, with Placzek's formula for a powder's areas at 532 nm and 300 K, off resonance", "program": "The DFT code, with our own scripts for the modes, their symmetries and their areas", "known_error": "In our tests on 40 insulators, half of 110 measured Raman lines were met within 1.4%, and nine in ten within 7%; the line of largest area was the one that is measured strongest in 8 of 10 crystals (whose spectra we took from memory), and no efficiency was set against a measured one."}, "notes": ["Strongest means of largest area. Widths aren't calculated, and a narrow line may stand taller.", "Only a few kinds of bond are examined in naming a mode's motion, so it may also stretch others.", "The remaining notes are on the crystal's structure and ground state.", "r²SCAN puts Cu's and Ag's filled d levels too high, so such a compound's gap is typically 0.6 to 1.1 eV too narrow, and can close."], "caution": "Some of these results are doubtful; see the notes after them.", "values": {"lines_allowed_by_symmetry": 21, "strongest_line_cm-1": 263, "strongest_line_percent_of_area": 39, "strongest_line_efficiency_1e-9_per_cm_per_sr": 4000, "total_efficiency_1e-9_per_cm_per_sr": 10000, "lines": [{"frequency_cm-1": 68, "symmetry": "A″", "area_percent_of_strongest": "<1", "kinetic_energy_and_motion": "Cu 39%, Se 34%, Zn 25%"}, {"frequency_cm-1": 69, "symmetry": "A′", "area_percent_of_strongest": "<1", "kinetic_energy_and_motion": "Zn 35%, Cu 29%, Se 28%"}, {"frequency_cm-1": 79, "symmetry": "A″", "area_percent_of_strongest": 5, "kinetic_energy_and_motion": "Cu 75%, Se 18%"}, {"frequency_cm-1": 103, "symmetry": "A″", "area_percent_of_strongest": 3, "kinetic_energy_and_motion": "Cu 65%, Se 29%"}, {"frequency_cm-1": 106, "symmetry": "A′", "area_percent_of_strongest": 1, "kinetic_energy_and_motion": "Zn 39%, Cu 26%, Se 26%"}, {"frequency_cm-1": 110, "symmetry": "A′", "area_percent_of_strongest": "<1", "kinetic_energy_and_motion": "Cu 50%, Zn 19%"}, {"frequency_cm-1": 155, "symmetry": "A′", "area_percent_of_strongest": "<1", "kinetic_energy_and_motion": "Cu 63%, Se 29%"}, {"frequency_cm-1": 166, "symmetry": "A″", "area_percent_of_strongest": 3, "kinetic_energy_and_motion": "Cu 36%, Se 34%, Zn 27%"}, {"frequency_cm-1": 175, "symmetry": "A′", "area_percent_of_strongest": 6, "kinetic_energy_and_motion": "Cu 37%, Se 31%, Zn 27%"}, {"frequency_cm-1": 189, "symmetry": "A″", "area_percent_of_strongest": 11, "kinetic_energy_and_motion": "Se 84%"}, {"frequency_cm-1": 194, "symmetry": "A′", "area_percent_of_strongest": 10, "kinetic_energy_and_motion": "Se 79%"}, {"frequency_cm-1": 196, "symmetry": "A′", "area_percent_of_strongest": 50, "kinetic_energy_and_motion": "Se 69%, Cu 24%"}, {"frequency_cm-1": 202, "symmetry": "A″", "area_percent_of_strongest": 6, "kinetic_energy_and_motion": "Se 62%, Zn 29%"}, {"frequency_cm-1": 208, "symmetry": "A″", "area_percent_of_strongest": 16, "kinetic_energy_and_motion": "Se 71%, Cu 24%"}, {"frequency_cm-1": 213, "symmetry": "A′", "area_percent_of_strongest": 12, "kinetic_energy_and_motion": "Se 72%, Zn 24%"}, {"frequency_cm-1": 263, "symmetry": "A′", "area_percent_of_strongest": 100, "kinetic_energy_and_motion": "S 41%, Se 34%, Si 19%"}, {"frequency_cm-1": 288, "symmetry": "A′", "area_percent_of_strongest": 11, "kinetic_energy_and_motion": "S 83%"}, {"frequency_cm-1": 297, "symmetry": "A″", "area_percent_of_strongest": 20, "kinetic_energy_and_motion": "S 82%; stretches Cu–S"}, {"frequency_cm-1": 385, "symmetry": "A″", "area_percent_of_strongest": "<1", "kinetic_energy_and_motion": "Si 84%, Se 15%"}, {"frequency_cm-1": 397, "symmetry": "A′", "area_percent_of_strongest": "<1", "kinetic_energy_and_motion": "Si 81%"}, {"frequency_cm-1": 454, "symmetry": "A′", "area_percent_of_strongest": 3, "kinetic_energy_and_motion": "Si 62%, S 36%; stretches Si–S"}], "optical_modes_by_where_symmetry_allows_them": {"Raman and infrared": "12A′ + 9A″"}, "mean_electronic_permittivity": 7.9}, "structure": {"cell": {"a": 7.674, "b": 7.729, "c": 6.656, "beta": 124.82}, "sites": [["Cu", "4b", 0, 0.235, 0], ["Zn", "2a", 0.4854, 0, 0.4802], ["Si", "2a", 0.9984, 0, 0.4817], ["Se", "2a", 0.6321, 0, 0.2303], ["Se", "4b", 0.1197, 0.2372, 0.736], ["S", "2a", 0.1079, 0, 0.2447]], "relaxed_in": "r²SCAN", "starting_structure": "a calculated one from the Open Quantum Materials Database"}, "ground_state": {"method": "r²SCAN", "program": "dft", "energy_above_hull_meV_per_atom": 10, "magnetic_order": "none"}, "notes_on_the_results": {"notes": ["In the vibration at 263 cm⁻¹, with the largest move of an atom taken as 0.1 Å, the first-order changes of length include +0.03 Å for Si–S (2.17 Å long), −0.05 Å for Cu–S (2.26 Å long), +0.05 to +0.07 Å for Si–Se (2.30 to 2.31 Å long), −0.06 Å for Zn–S (2.38 Å long), −0.02 to 0.00 Å for Cu–Se (2.40 to 2.41 Å long) and −0.03 to +0.01 Å for Zn–Se (2.47 to 2.48 Å long).", "For the three strongest lines, the sites with at least 15% of the kinetic energy are: S (41%), Se2 (19%), Si (19%) and Se1 (15%) in the A′ line at 263 cm⁻¹; Se2 (49%), Cu (24%) and Se1 (20%) in the A′ line at 196 cm⁻¹; S (82%) in the A″ line at 297 cm⁻¹. An element's sites are numbered in the structure's order.", "With a least direct gap of only 1.01 eV in r²SCAN, the Raman strengths are rough, and in our test a gap of 1.2 eV gave ZnO the wrong strongest line. They grow fast as a gap narrows, so any error in the gap shows in them, and a laser of 2.33 eV that is near the real gap, or above it, gives other strengths, by resonance.", "Polar modes are given at their transverse frequencies, with only the Raman area that is scattered within about 15 cm⁻¹ of those. Their longitudinal and oblique waves scatter at other frequencies, up to 475 cm⁻¹, and are left out of the lines, the total and the shares.", "A separate calculation of its harmonic spectrum, by frozen waves, found no imaginary mode at its own wavevectors."]}, "run_times": {"this_property": ["r²SCAN DFPT Γ-point phonons, permittivity and Born charges with their ground state (8 atoms, 128 k-points, 432-point k-mesh for the density and further k-points of its own for the field's response): 1.8 min on 16 vCPUs (AMD EPYC).", "r²SCAN DFPT Raman tensors and χ⁽²⁾ with their ground state (8 atoms, 100 k-points, 1,440-point k-mesh for the density and further k-points of its own for the field's response): 30 min on 16 vCPUs (AMD EPYC).", "Together these used 8.6 vCPU-hours."]}}